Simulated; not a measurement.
{"material": "amorphous Si₇₆C₂₄ at 2.428 g/cm³", "family": "covalent amorphous films", "design": {"base": "Si", "second": "C", "second_percent": 24, "third": null, "third_percent": 0, "fourth": null, "fourth_percent": 0, "packing": 100}, "nominal_atomic_percent": {"C": 24.0, "Si": 76.0}, "method": "One cell of this glass, which learned potentials quenched from the melt and DFT then relaxed. One cell's values scatter about the glass's. Springs hindered gas molecules from forming while it was hot, and where there is Si they also hinder any O from bonding to C or H. The density is an input. So fast a quench leaves far more dangling bonds than a real film has, and the composition may really crystallise or unmix. VASP then calculated the cells in r²SCAN+rVV10 at one k-point, without spin. A cell counts as relaxed if no force is over 0.15 eV/Å. A learned potential proposes how the ions follow a strain or a field, and directions in which it slides are pinned. That can leave one cell's modulus a fifth too high. The moduli are Voigt's averages, an upper bound. Neighbours are counted within 0.4 Å of the sum of their covalent radii but not across four-membered rings, and their means are over the atoms other than hydrogen. The mean bond length averages each kind of bond's median, and leaves out bonds to hydrogen. The formation energy is from the elements' crystals and molecules, whose runs had their own cutoff and k-meshes, with no correction. The electrons' responses are plain r²SCAN's. The spectrum is of independent electrons on a finer mesh, with the empty bands raised by HSE06's shift. The index is at 633 nm, from ε∞ in a finite field, with that spectrum's dispersion. A defect's absorption can pull a cell's index below √ε∞.", "check_against_measurements": {"summary": "Against measurements on deposited films, at their measured densities, this method's mean error, and its root-mean-square error in a change, were: Young's modulus 15% high and 31% (9 cases, and 4 with no value); index 31% high and 76% (10 cases, and 7 with no value); dielectric constant κ 4% low and 23% (13 cases, and 1 with no value). Over amorphous materials of all sorts, they were 1% high and 2% for 50 bond lengths, and 1% high and 13% for 53 coordination numbers. The index did no better than predicting no change. No formation energy or thermal conductivity was compared.", "properties": {"Young's modulus": {"bar": "missed, with an error in a change of 31%, against a bar of 22% and 143% for predicting no change", "least_change_taken_as_resolved": "37%"}, "dielectric constant κ": {"bar": "missed, with an error in a change of 23%, against a bar of 15% and 40% for predicting no change", "least_change_taken_as_resolved": "27%"}, "mean bond length": {"bar": "missed, with an error in a change of 2.7% among films, against a bar of 2% and 22% for predicting no change", "least_change_taken_as_resolved": "4%"}, "mean coordination number": {"bar": "missed, with an error in a change of 13% (15% among films), against a bar of 10% and 69% for predicting no change", "least_change_taken_as_resolved": "17%"}}, "failed": {"refractive index": "an error in a change of 76%, against a bar of 3.5% and 18% for predicting no change"}}, "atoms_in_the_cell": {"C": 24, "Si": 76}, "density_g_per_cm3": 2.428, "youngs_modulus_gpa": 140.657, "mean_coordination": 3.94, "mean_bond_length_angstrom": 2.171, "formation_energy_ev_per_atom": 0.251, "pressure_gpa": -4.889, "bulk_modulus_gpa": 70.543, "shear_modulus_gpa": 60.229, "failures": [], "structure_from_the_learned_potential": {"cubic_cell_side_angstrom": 11.833, "positions_angstrom": {"C": [[1.915, 11.641, 9.101], [6.337, 0.082, 4.738], [0.854, 11.708, 0.24], [4.59, 11.321, 7.321], [6.058, 10.837, 0.694], [3.486, 2.181, 8.237], [9.348, 11.525, 0.526], [9.589, 2.81, 7.184], [9.282, 11.702, 9.324], [3.673, 9.084, 10.374], [4.09, 0.328, 10.56], [4.551, 2.17, 5.866], [1.784, 3.736, 6.31], [6.964, 1.203, 10.757], [7.531, 1.647, 1.887], [8.207, 10.048, 3.109], [10.644, 9.004, 4.462], [7.206, 1.27, 7.529], [9.24, 11.481, 5.972], [1.771, 2.483, 10.878], [6.506, 10.317, 9.495], [1.902, 0.436, 6.14], [11.48, 10.516, 7.312], [8.312, 2.236, 4.496]], "Si": [[11.422, 9.553, 2.775], [11.779, 7.71, 5.232], [2.706, 2.123, 2.733], [3.287, 10.939, 5.93], [8.54, 4.135, 4.406], [4.677, 3.373, 7.34], [2.748, 2.078, 6.475], [0.772, 9.081, 7.793], [6.935, 7.547, 4.64], [5.065, 4.019, 0.306], [8.998, 8.375, 3.61], [0.916, 4.047, 7.982], [10.11, 4.383, 6.189], [0.746, 6.42, 8.6], [3.237, 4.946, 6.38], [8.702, 1.438, 6.196], [4.428, 5.006, 4.38], [1.719, 6.105, 10.915], [7.518, 7.792, 0.328], [2.528, 3.217, 9.416], [3.673, 0.414, 8.724], [0.549, 5.965, 3.724], [6.713, 1.626, 3.642], [2.268, 11.811, 1.604], [10.972, 0.865, 0.254], [11.178, 2.296, 8.121], [0.382, 4.03, 5.077], [6.535, 4.778, 7.599], [10.61, 6.771, 7.197], [6.805, 9.517, 1.825], [4.295, 8.12, 8.783], [6.627, 5.335, 5.223], [0.515, 2.232, 3.578], [0.193, 9.965, 11.411], [1.909, 9.817, 9.753], [5.705, 0.778, 6.42], [3.203, 8.256, 2.284], [5.184, 1.573, 11.425], [1.782, 10.18, 3.186], [7.917, 9.024, 10.105], [8.133, 2.666, 10.582], [3.479, 7.723, 11.733], [3.764, 4.99, 10.175], [5.593, 9.822, 7.894], [5.084, 10.527, 10.815], [4.677, 0.028, 1.585], [0.741, 0.191, 7.656], [9.179, 1.554, 2.902], [9.251, 4.641, 2.122], [7.492, 3.392, 1.006], [5.261, 8.753, 3.355], [9.684, 10.713, 7.748], [11.647, 7.941, 1.069], [5.636, 6.39, 11.644], [2.794, 6.033, 2.991], [9.444, 7.045, 1.579], [7.929, 2.972, 8.173], [10.865, 10.645, 5.474], [4.625, 2.684, 4.079], [7.776, 10.719, 4.922], [2.083, 8.76, 5.901], [8.895, 8.445, 7.937], [5.554, 6.207, 9.296], [7.504, 0.336, 0.508], [0.827, 0.096, 4.62], [3.005, 4.133, 1.542], [2.017, 0.689, 10.783], [7.406, 0.181, 9.215], [2.733, 7.037, 7.352], [9.606, 11.066, 2.331], [7.18, 8.968, 6.399], [10.151, 1.457, 10.002], [9.671, 10.499, 10.79], [1.173, 3.83, 0.126], [4.819, 11.032, 3.976], [10.993, 2.857, 1.704]]}}, "structure_relaxed_by_dft": {"cubic_cell_side_angstrom": 11.833, "positions_angstrom": {"C": [[1.906, 11.62, 9.083], [6.327, 0.088, 4.727], [0.847, 11.702, 0.234], [4.592, 11.306, 7.301], [6.037, 10.821, 0.698], [3.531, 2.156, 8.23], [9.341, 11.526, 0.516], [9.605, 2.824, 7.197], [9.275, 11.701, 9.328], [3.642, 9.063, 10.354], [4.061, 0.305, 10.562], [4.565, 2.181, 5.856], [1.797, 3.731, 6.337], [6.945, 1.206, 10.755], [7.504, 1.645, 1.884], [8.193, 10.029, 3.102], [10.623, 9.016, 4.468], [7.207, 1.279, 7.534], [9.217, 11.486, 5.978], [1.851, 2.477, 10.888], [6.496, 10.304, 9.494], [1.9, 0.454, 6.131], [11.483, 10.54, 7.282], [8.299, 2.243, 4.506]], "Si": [[11.409, 9.595, 2.795], [11.8, 7.752, 5.225], [2.686, 2.102, 2.757], [3.272, 10.952, 5.927], [8.533, 4.146, 4.427], [4.701, 3.374, 7.335], [2.77, 2.082, 6.47], [0.751, 9.082, 7.694], [6.911, 7.546, 4.656], [5.069, 3.979, 0.33], [8.973, 8.358, 3.628], [0.955, 4.006, 8.022], [10.126, 4.399, 6.196], [0.826, 6.319, 8.628], [3.252, 4.948, 6.406], [8.694, 1.444, 6.209], [4.415, 5.004, 4.391], [1.797, 6.037, 10.884], [7.533, 7.793, 0.332], [2.607, 3.197, 9.415], [3.675, 0.384, 8.71], [0.556, 5.982, 3.755], [6.689, 1.644, 3.647], [2.234, 11.795, 1.614], [10.971, 0.874, 0.274], [11.194, 2.27, 8.148], [0.399, 4.063, 5.112], [6.551, 4.786, 7.589], [10.68, 6.874, 7.256], [6.79, 9.503, 1.83], [4.275, 8.119, 8.745], [6.616, 5.328, 5.221], [0.493, 2.265, 3.61], [0.179, 9.938, 11.375], [1.872, 9.784, 9.702], [5.703, 0.784, 6.419], [3.197, 8.256, 2.274], [5.156, 1.56, 11.433], [1.767, 10.184, 3.211], [7.897, 9.018, 10.099], [8.131, 2.67, 10.573], [3.428, 7.724, 11.728], [3.877, 4.97, 10.144], [5.593, 9.809, 7.879], [5.07, 10.497, 10.81], [4.649, 0.023, 1.567], [0.737, 0.206, 7.649], [9.159, 1.548, 2.907], [9.238, 4.651, 2.144], [7.509, 3.382, 0.994], [5.239, 8.754, 3.362], [9.694, 10.735, 7.755], [11.605, 8.023, 1.1], [5.614, 6.441, 11.614], [2.8, 6.025, 2.993], [9.447, 7.049, 1.598], [7.937, 2.995, 8.182], [10.847, 10.679, 5.467], [4.601, 2.692, 4.069], [7.763, 10.719, 4.921], [2.122, 8.757, 5.825], [8.896, 8.468, 7.95], [5.604, 6.26, 9.266], [7.493, 0.33, 0.495], [0.795, 0.126, 4.621], [3.023, 4.098, 1.574], [2.043, 0.651, 10.77], [7.392, 0.184, 9.216], [2.72, 7.057, 7.32], [9.581, 11.062, 2.324], [7.186, 8.967, 6.403], [10.143, 1.467, 10.029], [9.663, 10.491, 10.79], [1.224, 3.841, 0.098], [4.813, 11.04, 3.967], [10.974, 2.828, 1.736]]}}, "run_times": ["melt and quenches on learned NEPs in LAMMPS, and an anneal on PET-MAD-S 1.6, 6 runs (100 atoms): 2,297 to 5,523 s each on 4 vCPUs (AMD EPYC, Intel Xeon).", "r²SCAN+rVV10 relaxation in VASP, 6 runs (100 atoms): 609 to 1,832 s each on 16 vCPUs (AMD EPYC).", "r²SCAN response to a field in VASP, with no result, 2 runs: 88 to 93 s each on 16 vCPUs (AMD EPYC).", "r²SCAN+rVV10 elastic constants in VASP, 6 runs (100 atoms): 712 to 1,695 s each on 16 vCPUs (AMD EPYC).", "HSE06 levels in VASP, 4 runs (100 atoms): 81 to 181 s each on 16 vCPUs (AMD EPYC, Intel Xeon).", "r²SCAN optical spectrum in VASP, 4 runs (100 atoms): 541 to 706 s each on 16 vCPUs (AMD EPYC).", "r²SCAN response to a field in VASP, 2 runs (100 atoms): 2,587 to 2,771 s each on 16 vCPUs (AMD EPYC).", "r²SCAN+rVV10 force constants in VASP, 2 runs (100 atoms): 823 to 866 s each on 16 vCPUs (AMD EPYC)."]}